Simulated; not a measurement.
{"formula": "Nb2PdTe5", "space_group": "C2/m", "property": "relaxed structure and formation energy", "method": {"name": "r²SCAN+rVV10", "program": "dft"}, "notes": ["The values with spin–orbit coupling rest on a further run, with no atom moved. All the others leave it out.", "The hull is built from a list of measured and predicted phases of these elements, in the same method. Most of those were relaxed by a learned potential and then loosely by DFT, which in a few left the potential's cell as it was.", "In our tests the cohesive energies of 22 transition metals missed by 0.4 eV per atom on average, and a compound carries its elements' errors in proportion.", "The states at the Fermi level are averaged over about 0.1 eV.", "A label such as Pd1 counts that element's sites, in the structure's order.", "The formation energy is relative to fcc Pd (ferromagnetic in r²SCAN+rVV10, unlike the real metal; the moments lower that metal by about 10 meV per Pd atom), bcc Nb and trigonal Te.", "Our list of phases has no other structure of this formula, so none was compared."], "values": {"formation_energy_eV_per_atom": -0.495, "energy_above_hull_meV_per_atom": 18, "cohesive_energy_eV_per_atom": 4.31, "band_gap_eV": 0.0, "states_at_fermi_level_per_eV_per_atom": 0.34, "unenhanced_sommerfeld_coefficient_mJ_per_K2_per_mol_of_atoms": 0.8, "density_g_per_cm3": 7.53, "volume_Å3_per_atom": 25.66, "magnetic_order": "none", "formation_energy_with_spin_orbit_eV_per_atom": -0.489, "band_gap_with_spin_orbit_eV": 0.0, "states_at_fermi_level_with_spin_orbit_per_eV_per_atom": 0.35, "dimensions_of_bonding": 3, "is_polar": false, "nearest_neighbours_Å": {"Pd–Te": 2.6, "Nb–Te": 2.78}, "neighbours": {"Pd1": "4 Te (2 at 2.60 and 2 at 2.62 Å) [PdTe₄ square]", "Pd2": "8 Te (4 at 2.74 and 4 at 3.45 Å) and 2 Nb at 3.15 Å", "Nb1": "7 Te at 2.81 to 3.04 Å and 1 Pd at 3.15 Å", "Nb2": "6 Te (1 at 2.78, 3 at 2.79 and 2 at 2.81 Å) [NbTe₆ trigonal prism]", "Te1 and Te2": "1 Pd at 2.60 to 2.62 Å and 2 Nb at 2.79 to 2.81 Å", "Te3": "3 Nb (1 at 2.79 and 2 at 2.83 Å)", "Te4": "2 Pd at 2.74 Å and 3 Nb (2 at 2.89 and 1 at 3.04 Å)", "Te5": "3 Nb (1 at 2.78 and 2 at 2.81 Å) and 2 Pd at 3.45 Å"}, "shortest_distances_of_other_pairs_Å": {"Pd–Pd": 3.65, "Nb–Nb": 3.65}, "lowest_mixture_of_other_formulas": [{"formula": "NbTe2", "space_group": "C2/m", "share_of_atoms": 0.5, "formation_energy_eV_per_atom": -0.547, "structure_is_from": "the Materials Project"}, {"formula": "Nb2Pd3Te8", "space_group": "Pbam", "share_of_atoms": 0.361, "formation_energy_eV_per_atom": -0.472, "structure_is_by_analogy": true}, {"formula": "Nb2Pd3Te5", "space_group": "Pnma", "share_of_atoms": 0.139, "formation_energy_eV_per_atom": -0.503, "structure_is_by_analogy": true}], "energy_above_that_mixture_meV_per_atom": 18}, "structure": {"cell": {"a": 13.805, "b": 3.647, "c": 16.569, "beta": 100.18}, "sites": [["Pd", "2a", 0, 0, 0], ["Pd", "2c", 0, 0, 0.5], ["Nb", "4i", 0.1494, 0, 0.3767], ["Nb", "4i", 0.4246, 0, 0.8202], ["Te", "4i", 0.0773, 0, 0.868], ["Te", "4i", 0.1738, 0, 0.0937], ["Te", "4i", 0.2484, 0, 0.7081], ["Te", "4i", 0.3496, 0, 0.4882], ["Te", "4i", 0.4969, 0, 0.3229]], "relaxed_in": "r²SCAN+rVV10", "before_relaxation": {"source": "a guess, made by putting other elements into another crystal's structure, and relaxing or resizing it with learned potentials", "space_group": "C2/m", "cell": {"a": 13.992, "b": 3.654, "c": 17.314, "beta": 106.08}, "sites": [["Pd", "2a", 0, 0, 0], ["Pd", "2c", 0, 0, 0.5], ["Nb", "4i", 0.1398, 0, 0.3752], ["Nb", "4i", 0.4332, 0, 0.8198], ["Te", "4i", 0.0862, 0, 0.8829], ["Te", "4i", 0.1712, 0, 0.111], ["Te", "4i", 0.2573, 0, 0.6956], ["Te", "4i", 0.3536, 0, 0.4929], ["Te", "4i", 0.4852, 0, 0.3112]]}}, "notes_on_the_results": {"notes": ["DFT reaches this structure both by itself and after a learned potential has taken the relaxation's first steps. No distortion of lower symmetry was looked for, except any that an order of spins or orbitals brings, so the crystal may be unstable against one.", "Through its 4 Te, Pd1 shares edges with 4 Nb. Through its 8 Te, Pd2 shares faces with 2 Pd and 2 Nb, edges with 4 Nb, and corners with 8 Nb. Through its 7 Te, Nb1 shares faces with 1 Pd and 2 Nb, edges with 2 Pd and 4 Nb, and corners with 2 Pd. Through its 6 Te, Nb2 shares edges with 2 Pd and 4 Nb, and corners with 2 Pd.", "No lower state came from starting with parallel or opposed spins."], "on_the_method": {"known_error": "On compounds with a large volume per atom in our tests, it missed measured formation enthalpies by 0.06 eV per atom and volumes by 1.7% on average. Its competing phases and elements may have used any of our builds. Put on one zero, their energies agreed within 0.13 meV per atom in nine of ten, but about one magnetic run in fifty ended in another state."}}, "run_times": {"relaxation_and_ground_state": ["The learned potential PET-MAD, first guess at the structure, which DFT may not use (16 atoms): 22 s on 4 vCPUs (Intel Xeon).", "r²SCAN+rVV10 single point, 13 runs: from 6 s (16 atoms, 96 k-points, light settings) to 98 s (32 atoms, 48 k-points, spin-polarised, light settings) on 16 vCPUs, summing to 7.1 min.", "r²SCAN+rVV10 relaxation, 3 runs (16 atoms): from 7 s (48 k-points, 2 steps) to 38 s (120 k-points, 8 steps) on 16 vCPUs, summing to 53 s.", "r²SCAN+rVV10 single point with band energies (16 atoms, 144 k-points, bands at 168 k-points): 36 s on 16 vCPUs (Intel Xeon).", "r²SCAN+rVV10 single point with density of states (16 atoms, 54 k-points, 432-point k-mesh for the density of states): 18 s on 16 vCPUs (AMD EPYC).", "r²SCAN+rVV10+SOC single point with density of states (16 atoms, 54 k-points, 432-point k-mesh for the density of states): 68 s on 16 vCPUs (AMD EPYC).", "Together these used 2.7 vCPU-hours."]}}